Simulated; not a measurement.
{"formula": "LiVN2", "space_group": "Pna2_1", "property": "relaxed structure and formation energy", "method": {"name": "r²SCAN", "program": "dft", "known_error": "On compounds other than oxides and halides in our tests, it missed measured formation enthalpies by 0.06 eV per atom and volumes by 1.6% on average. Its competing phases and elements may have used any of our builds. Put on one zero, their energies agreed within 0.13 meV per atom in nine of ten, but about one magnetic run in fifty ended in another state."}, "notes": ["A learned potential took the relaxation's first steps, and DFT finished it. No distortion of lower symmetry was looked for, except any that an order of spins or orbitals brings, so the crystal may be unstable against one.", "The hull is built from a list of measured and predicted phases of these elements, in the same method. Most of those were relaxed by a learned potential and then loosely by DFT, which in a few left the potential's cell as it was.", "In our tests the cohesive energies of 22 transition metals missed by 0.4 eV per atom on average, and a compound carries its elements' errors in proportion.", "A label such as N1 counts that element's sites, in the structure's order.", "The formation energy is relative to bcc Li, bcc V and N₂ molecules.", "The relaxed crystal is itself among the listed phases, one from the Materials Project.", "The gap in r²SCAN is typically 20 to 30% too narrow, by our tests."], "values": {"formation_energy_eV_per_atom": -1.018, "energy_above_hull_meV_per_atom": 0, "cohesive_energy_eV_per_atom": 4.97, "band_gap_eV": 1.58, "gap_is_direct": false, "least_direct_gap_eV": 1.96, "density_g_per_cm3": 3.19, "volume_Å3_per_atom": 11.19, "magnetic_order": "none", "dimensions_of_bonding": 3, "is_polar": true, "nearest_neighbours_Å": {"V–N": 1.79, "Li–N": 2.08}, "neighbours": {"Li": "4 N (2 at 2.08, 1 at 2.12 and 1 at 2.14 Å) [LiN₄ tetrahedron, angles 105 to 122°]", "V": "4 N (2 at 1.79 and 2 at 1.80 Å), 8 Li at 3.07 to 3.31 Å and 4 V (2 at 3.11 and 2 at 3.17 Å) [VN₄ tetrahedron]", "N1": "2 V at 1.79 Å (120° apart) and 2 Li at 2.08 Å", "N2": "2 V at 1.80 Å (123° apart) and 2 Li at 2.12 and 2.14 Å"}, "shortest_distances_of_other_pairs_Å": {"Li–Li": 3.12}, "lowest_mixture_of_other_formulas": [{"formula": "LiV3N4", "space_group": "Pnn2", "share_of_atoms": 0.545, "formation_energy_eV_per_atom": -1.201, "structure_is_by_analogy": true}, {"formula": "Li4VN3", "space_group": "Ibca", "share_of_atoms": 0.364, "formation_energy_eV_per_atom": -0.991, "structure_is_by_analogy": true}, {"formula": "N2", "space_group": "Pa-3", "share_of_atoms": 0.091, "formation_energy_eV_per_atom": -0.016, "structure_is_from": "the Materials Project"}], "energy_above_that_mixture_meV_per_atom": -1}, "structure": {"cell": {"a": 5.417, "b": 6.589, "c": 5.018}, "sites": [["Li", "4a", 0.0819, 0.123, 0], ["V", "4a", 0.0744, 0.6254, 0.0134], ["N", "4a", 0.0543, 0.5997, 0.3677], ["N", "4a", 0.1047, 0.154, 0.4246]], "relaxed_in": "r²SCAN", "before_relaxation": {"source": "a calculated one from the Materials Project", "space_group": "Pna2_1", "cell": {"a": 5.43, "b": 6.592, "c": 5.022}, "sites": [["Li", "4a", 0.0835, 0.1217, 0], ["V", "4a", 0.0748, 0.6255, 0.0117], ["N", "4a", 0.0548, 0.6007, 0.3673], ["N", "4a", 0.1039, 0.1532, 0.4221]]}}, "notes_on_the_results": {"notes": ["Through its 4 N, Li shares corners with 4 Li (Li–N–Li 94 to 100°) and 8 V. Through its 4 N, V shares corners with 8 Li and 4 V (V–N–V 120 to 123°).", "Another structure of this formula, one built by analogy in space group I-42d, lies 20 meV per atom above the crystal.", "No moments survive from a start with parallel spins.", "The band gap is indirect, from the zone-boundary point k = (0, 0.5, 0.5) to a point near k = (0.4, 0, 0). The least direct gap lies at a point near k = (0.2, 0, 0). Here k is in the reciprocal axes of the conventional cell."]}, "run_times": {"relaxation_and_ground_state": ["r²SCAN single point, 2 runs (16 atoms): 14 s (200 k-points) and 16 s (54 k-points, spin-polarised) on 4 vCPUs (Intel Xeon 6975P-C).", "r²SCAN relaxation (16 atoms, 54 k-points, 5 steps): 22 s on 4 vCPUs (Intel Xeon Platinum 8488C).", "r²SCAN single point with band energies (16 atoms, 54 k-points, bands at 94 k-points): 8 s on 16 vCPUs (AMD EPYC).", "r²SCAN single point with band energies, 5 runs (16 atoms, 54 k-points): from 5 s (bands at 7 k-points) to 26 s (bands at 40 k-points) on 4 vCPUs (Intel Xeon), summing to 67 s.", "Together these used 10 vCPU-minutes."]}}